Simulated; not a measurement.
{"formula": "AgCuS", "space_group": "Pnma", "property": "point defect", "of": {"defect": "interstitial H"}, "method": {"name": "HSE06 supercell at one k-point, with the atoms held where r²SCAN left them after a search in PBEsol, and corrected for its size", "program": "VASP 6.6.1, with our DFT code for the band gap and the permittivities, and pydefect 0.10.1 for the correction", "known_error": "Hydrogen's levels were 0.09 eV from measured ones on average in eight semiconductors."}, "notes": ["Charges from +1 to −1 were calculated, in a supercell of 48 atoms whose images lie 10.3 Å apart. There, at one mean-value k-point, away from Γ, VASP relaxed 13 defect structures with PBEsol, and then, with r²SCAN, the best at each charge that the defect held. A relaxation stops, often at its first step in the second functional, once it is predicted to gain under 4 meV more in the first or 8 meV in the second, and that gain is counted. One that runs out of steps may have up to 50 meV left. The size correction (after Kumagai and Oba) uses a static permittivity of 12 to 22 by axis.", "Only its likeliest places were calculated, so a lower one may have been missed. Only the nearest neighbours are listed, so longer bonds may be left out.", "The remaining notes are on the crystal's structure and ground state.", "A measured crystal that otherwise matches it is reported with a distortion to a lower symmetry, which the calculated one lacks.", "r²SCAN puts Cu's and Ag's filled d levels too high, so such a compound's gap is typically 0.6 to 1.1 eV too narrow, and can close."], "values": {"host_band_gap_eV": 1.22, "stable_charges": [1, -1], "transition_levels": [{"charges": "+1/-1", "above_valence_band_eV": 0.59, "below_conduction_band_eV": 0.63}]}, "structure": {"cell": {"a": 8.156, "b": 3.98, "c": 6.577}, "sites": [["Ag", "4c", 0.0127, 0.25, 0.1787], ["Cu", "4c", 0.24, 0.25, 0.8015], ["S", "4c", 0.2268, 0.25, 0.4519]], "relaxed_in": "r²SCAN", "starting_structure": "a measured one from the Crystallography Open Database"}, "ground_state": {"method": "r²SCAN", "program": "our DFT code", "energy_above_hull_meV_per_atom": 17, "magnetic_order": "none"}, "notes_on_the_results": {"notes": ["VASP then ran HSE06 on three of the defect's structures and on the perfect cell, with the atoms held. Those are the states that were stable in r²SCAN or might become so, and the hybrid hasn't tested any other charge. The valence-band top is the perfect cell's highest level, moved by r²SCAN's step from its k-point to the true top, and the gap of 1.2 eV is HSE06's by our DFT code.", "As the Fermi level rises through the gap, the defect's charge goes from +1 to −1. (+1/−1) lies 0.59 eV above the valence-band top and 0.63 eV below the conduction-band bottom. It takes more than one electron at once (negative U), and there the charge 0 lies 0.54 eV higher by a hydrogen-like estimate.", "Counting from the valence-band top, the study from r²SCAN's energies, in the same gap, has (+1/−1) at 0.61 eV.", "At a charge of +1, it has 1 S at 1.38 Å. At a charge of −1, it has 2 Cu at 1.66 to 1.80 Å and 2 Ag at 2.10 Å.", "The remaining notes are on the crystal's structure and ground state.", "The crystal's relaxation began in space group Pmc2_1 with 12 atoms in the primitive cell, and ended within 0.03 Å of the higher symmetry of space group Pnma."]}, "run_times": {"this_property": ["Our DFT code, r²SCAN single point, 2 runs (12 atoms): 11 s (54 k-points) and 27 s (200 k-points) on 4 vCPUs (AMD EPYC).", "Our DFT code, HSE06 single point with band energies (12 atoms, 72 k-points, bands at 2 k-points): 1.9 min on 16 vCPUs (AMD EPYC).", "Our DFT code, r²SCAN single point with band energies (12 atoms, 108 k-points, bands at 4 k-points): 17 s on 4 vCPUs (AMD EPYC).", "Our DFT code, r²SCAN DFPT Γ-point phonons, permittivity and Born charges with their ground state (12 atoms, 200 k-points, further k-points of its own for the field's response): 2.9 min on 16 vCPUs (AMD EPYC).", "pydefect, finite-size charge corrections, 15 runs: 2 to 3 s each on 4 vCPUs (AMD EPYC), summing to 33 s.", "Its runs, timed or not, include those on the perfect crystal, and the semilocal search for the defect's structures."]}}